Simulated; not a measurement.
{"formula": "Sr6P3N", "space_group": "R-3", "property": "large polarons", "method": {"name": "r²SCAN+rVV10, by Fröhlich's model and Feynman's solution of it, from the band masses, the Born charges and the vibrations at Γ, with the response to a field in r²SCAN", "program": "dft", "known_error": "In our tests on six simple semiconductors and halides, the electrons' coupling lay within 20% of the value that follows from measurements in five (listed by Devreese, arXiv:cond-mat/0004497) and was half of it in CuCl (whose measured phonon we took from memory), and holes, edges of d or f bands and compounds of Pb, Bi or Po weren't tested."}, "notes": ["Masses are in electron masses, at the polar phonons' energy from each band edge, and α is the Fröhlich coupling. The model leaves out short-range forces, which can trap a carrier whatever its α.", "Here k is in the reciprocal vectors of the cell that is given.", "The remaining notes are on the crystal's structure and ground state.", "The gap in r²SCAN+rVV10 is typically 20 to 30% too narrow, by our tests."], "caution": "Some of these results are doubtful; see the notes after them.", "values": {"electron_frohlich_coupling": 0.873, "electron_polaron_binding_meV": 31, "electron_polaron_mass_m_e": 0.31, "hole_frohlich_coupling": 3.0, "hole_polaron_binding_meV": 109, "hole_polaron_mass_m_e": 8.2, "mean_longitudinal_polar_phonon_meV": 35}, "structure": {"cell": {"a": 12.554, "c": 13.721}, "sites": [["Sr", "18f", 0.0308, 0.1982, 0.4008], ["Sr", "18f", 0.0307, 0.186, 0.8943], ["P", "18f", 0.0477, 0.2708, 0.1898], ["N", "3a", 0, 0, 0], ["N", "3b", 0, 0, 0.5]], "relaxed_in": "r²SCAN+rVV10", "starting_structure": "a calculated one from the Open Quantum Materials Database"}, "ground_state": {"method": "r²SCAN+rVV10", "program": "dft", "energy_above_hull_meV_per_atom": 55, "magnetic_order": "none"}, "notes_on_the_results": {"notes": ["ε∞ is 5.98 and ε₀ is 12.1, and 1/ε∞ − 1/ε₀, as a mean over directions, is 0.0848. The longitudinal polar modes that screen most lie between 31 and 46 meV.", "Electrons, at Γ: the conductivity mass is 0.27, and α uses ⟨√m⟩² = 0.26. Summed over the polar modes, α is 0.87, and with a mean phonon of 35 meV the length √(ħ/2mω) is 20.4 Å. The polaron is bound by 30.9 meV, and its mass is 0.31.", "Holes, at the zone-boundary point k = (0.5, 0.5, 0): the conductivity mass is 4.0, and α uses ⟨√m⟩² = 3.1. Summed over the polar modes, α is 3.00, and with a mean phonon of 35 meV the length √(ħ/2mω) is 6.0 Å. The polaron is bound by 109 meV, and its mass is 8.2. With the band's anisotropy, the coupling adds to the polaron's mass, to first order, as α = 3.39 would in a round band. By direction and band, the masses run from about 1.5 to 6.2 or more, so one mass stands for them only roughly. So heavy a carrier, with so short a length, may really be a small polaron, which this model doesn't describe.", "Each band within 0.12 eV of an edge is calculated out to 0.4 Å⁻¹ from it, and interpolated smoothly between the calculated directions. The conductivity mass is from the carriers' mean squared speed in those bands, by Boltzmann's weights. Their kT is set to two fifths of the phonons' energy, so that a parabolic band's current would be carried at that energy.", "For the coupling and the range of masses, a band is taken as a parabola in each direction, which understates α and the polaron's mass where it flattens further out. Where it doesn't reach the phonons' energy, the parabola is fitted where it comes nearest to that, and is rough. In the coupling, a split-off band counts by its Boltzmann factor at 300 K, or is left out if it's over 0.04 eV away and flat in some direction. A polaron's mass is the conductivity mass times the factor that Feynman's whole solution gives for the ellipsoid that best fits its band.", "With so narrow a calculated gap, ε∞ and a light band's mass can be far off, and the polarons' values with them."]}, "run_times": {"this_property": ["r²SCAN+rVV10 finite-difference Γ-point phonons with their ground state (20 atoms, 54 k-points): 4.0 min on 16 vCPUs (AMD EPYC).", "r²SCAN DFPT permittivity and Born charges with their ground state (20 atoms, 54 k-points, further k-points of its own for the field's response): 47 s on 16 vCPUs (AMD EPYC).", "r²SCAN+rVV10 single point with band energies, 2 runs (20 atoms, 3×3×3 k-mesh): 21 s (bands at 77 k-points) and 21 s (bands at 189 k-points) on 16 vCPUs (AMD EPYC).", "Together these used 88 vCPU-minutes."]}}